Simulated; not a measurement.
{"formula": "Ba2LaRh9", "space_group": "R-3m", "property": "optical response and colour of a metal", "method": {"name": "r²SCAN", "program": "dft", "known_error": "In our tests on 21 metals, its reflectance near 633 nm missed the measured one by 4 percentage points in the median, but by 19 to 28 in copper, TiN and AuAl₂, and in an earlier test by 38 in VN."}, "notes": ["The spectrum is that of independent particles, without local fields or spin–orbit coupling. The free electrons' damping isn't calculated, but taken as 0.1 eV. The transitions between bands are smeared by 0.1 eV, and their lifetimes, which would smooth peaks and dips, are left out.", "A reflectance is a flat surface's at normal incidence, and the colour is that of its mirror reflection in daylight. They and ε are means over polarisations. The film is free-standing and has that mean ε, and the sunlight is AM1.5G. The sphere is far smaller than the wavelength, and a value for a range is a mean over photon energy.", "r²SCAN misplaces the f levels of La, so the transitions from or to them are unreliable.", "The lowest plasmon is taken as the first energy at which ε₁ rises through zero with an ε₂ under 2, or under 5 if that zero is sharp. The strongest peak of energy loss can lie far higher. Over 8 eV ε₁ often grazes zero, so the plasmon can be many eV wide, and another zero could have counted. Its energy hasn't been tested against measurement."], "structure": {"cell": {"a": 5.401, "c": 26.91}, "sites": [["Ba", "6c", 0, 0, 0.1414], ["La", "3a", 0, 0, 0], ["Rh", "3b", 0, 0, 0.5], ["Rh", "6c", 0, 0, 0.3315], ["Rh", "18h", 0.1627, 0.8373, 0.4107]], "relaxed_in": "r²SCAN", "starting_structure": "a calculated one from the Alexandria database"}, "values": {"unscreened_plasma_energy_of_free_electrons_eV": 3.28, "least_unscreened_plasma_energy_over_polarisations_eV": 2.31, "polarisation_of_plasmon_and_onset": "across c", "lowest_plasmon_eV": 10.5, "interband_onset_eV": null, "reflectance_percent": {"450 nm": 55, "550 nm": 61, "633 nm": 62, "650 nm": 63}, "permittivity_at_633_nm": {"ε1": -6.4, "ε2": 24}, "interband_ε2": {"0.5 eV": 127, "0.75 eV": 57, "1 eV": 45, "1.25 eV": 39, "1.5 eV": 35, "2 eV": 23, "3 eV": 14, "5 eV": 7.1}, "plasmonic_quality_−ε1/ε2_at_633_nm": 0.27, "colour_CIELAB": {"L*": 82, "a*": -1, "b*": 5, "C*": 5}, "sunlight_absorbed_by_an_opaque_piece_percent": 35, "daylight_through_a_10_nm_film_percent": 20, "width_of_hyperbolic_range_eV": 0.0, "absorption_of_a_small_sphere_in_water_um2_per_um3": {"400 to 700 nm": 15, "700 to 1350 nm": 3.9}, "mean_interband_ε2_from_800_to_2500_nm": 52}, "ground_state": {"method": "r²SCAN", "program": "dft", "energy_above_hull_meV_per_atom": 49, "magnetic_order": "none"}, "notes_on_the_results": {"notes": ["The free electrons' plasma energy is 3.28 eV (3.7 across c and 2.3 along c). The plasmon is given for light polarised across c, where the crystal conducts best. With the transitions between bands, the lowest plasmon lies at 10.50 eV, where that polarisation's ε₁ rises through zero and ε₂, with the free electrons' part, is 1.3.", "For light polarised across c, the ε₂ of the transitions between bands is already over 1 at 0.3 eV, the lowest energy that is looked at, so no onset is given. A clear window, in which it stays under 1 just above the plasmon, is looked for only where the plasmon lies under 5 eV.", "The absorption of a small sphere of it in water has no strong, clear peak between 0.5 and 5 eV, but rises to 77 μm² per μm³ by 5 eV. The sphere's plasmon needs ε₁ near −3.5 and a small ε₂.", "From 1.16 eV to 1.46 eV, ε₁ is negative for one polarisation and positive for another. But to count as hyperbolic it has to be larger in size than ε₂ in both, and no such range is 0.05 eV wide. Within that stretch it comes nearest at 1.32 eV, where ε is −13 + 41i across c and 6.7 + 40i along c."]}, "run_times": {"this_property": ["r²SCAN single point with independent-particle optics (12 atoms, 256 k-points, 227 bands, k·p interpolation between the k-points): 75 s on 4 vCPUs (AMD EPYC)."]}}